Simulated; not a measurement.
{"formula": "CeTcIrSi2", "space_group": "I-4m2", "property": "relaxed structure and formation energy", "method": {"name": "r²SCAN", "program": "dft", "known_error": "On alloys and other crystals with few anions or none in our tests, it missed measured formation enthalpies by 0.05 eV per atom and volumes by 1.5% on average. Its competing phases and elements may have used any of our builds. Put on one zero, their energies agreed within 0.13 meV per atom in nine of ten, but about one magnetic run in fifty ended in another state."}, "notes": ["A learned potential took the relaxation's first steps, and DFT finished it. No distortion of lower symmetry was looked for, except any that an order of spins or orbitals brings, so the crystal may be unstable against one.", "The values with spin–orbit coupling rest on a further run, with no atom moved and the spins started along c. All the others leave it out.", "The hull is built from a list of measured and predicted phases of these elements, in the same method. Most of those were relaxed by a learned potential and then loosely by DFT, which in a few left the potential's cell as it was.", "In our tests the cohesive energies of 22 transition metals missed by 0.4 eV per atom on average, and a compound carries its elements' errors in proportion.", "The density takes Tc's mass number as 98.", "The states at the Fermi level are averaged over about 0.1 eV.", "The formation energy is relative to fcc Ce, hcp Tc, fcc Ir and diamond Si.", "Our list of phases has no other structure of this formula, so none was compared.", "r²SCAN leaves the 4f electron of trivalent Ce at the Fermi level, which can make an insulator a metal. A partly filled 4f shell has several states in r²SCAN, and a calculation can end in one that is up to 0.1 eV per atom above the lowest.", "Technetium has no stable isotope, so this crystal is radioactive.", "r²SCAN can give a metal moments that are too large, or that the real one lacks, and can choose the wrong order.", "The moment on Ce is the spin alone, without the orbital moment, which opposes the spin and is usually larger."], "structure": {"cell": {"a": 4.223, "c": 9.752}, "sites": [["Ce", "2a", 0, 0, 0], ["Tc", "2c", 0, 0.5, 0.25], ["Ir", "2d", 0, 0.5, 0.75], ["Si", "4e", 0, 0, 0.3672]], "relaxed_in": "r²SCAN", "before_relaxation": {"source": "a calculated one from the Alexandria database", "space_group": "I-4m2", "cell": {"a": 4.218, "c": 9.776}, "sites": [["Ce", "2a", 0, 0, 0], ["Tc", "2c", 0, 0.5, 0.25], ["Ir", "2d", 0, 0.5, 0.75], ["Si", "4e", 0, 0, 0.3708]]}}, "values": {"formation_energy_eV_per_atom": -0.953, "energy_above_hull_meV_per_atom": 0, "cohesive_energy_eV_per_atom": 6.29, "band_gap_eV": 0.0, "states_at_fermi_level_per_eV_per_atom": 0.74, "unenhanced_sommerfeld_coefficient_mJ_per_K2_per_mol_of_atoms": 1.74, "density_g_per_cm3": 9.29, "volume_Å3_per_atom": 17.39, "magnetic_order": "ferromagnetic", "kind_of_order_is_decided_in_this_method": true, "net_moment_μB_per_formula_unit": 1.05, "formation_energy_with_spin_orbit_eV_per_atom": -0.949, "band_gap_with_spin_orbit_eV": 0.0, "states_at_fermi_level_with_spin_orbit_per_eV_per_atom": 0.77, "dimensions_of_bonding": 3, "is_polar": false, "nearest_neighbours_Å": {"Ir–Si": 2.4, "Tc–Si": 2.4, "Ce–Tc": 3.23}, "neighbours": {"Ce": "4 Tc at 3.23 Å, 4 Ir at 3.23 Å and 8 Si at 3.25 Å [2 more Si at 3.58 Å]", "Tc": "4 Si at 2.40 Å, 4 Ir at 2.99 Å and 4 Ce at 3.23 Å", "Ir": "4 Si at 2.40 Å, 4 Tc at 2.99 Å and 4 Ce at 3.23 Å", "Si": "2 Tc at 2.40 Å, 2 Ir at 2.40 Å, 1 Si at 2.59 Å and 4 Ce at 3.25 Å [1 more Ce at 3.58 Å]"}, "lowest_mixture_of_other_formulas": [{"formula": "CeIr2Si2", "space_group": "P4/nmm", "share_of_atoms": 0.5, "formation_energy_eV_per_atom": -1.128, "structure_is_from": "the Materials Project"}, {"formula": "Ce2Tc3Si4", "space_group": "P2_1/c", "share_of_atoms": 0.36, "formation_energy_eV_per_atom": -0.711, "structure_is_by_analogy": true}, {"formula": "CeTc4Si2", "space_group": "Cmmm", "share_of_atoms": 0.14, "formation_energy_eV_per_atom": -0.563, "structure_is_by_analogy": true}], "energy_above_that_mixture_meV_per_atom": -54}, "notes_on_the_results": {"notes": ["The CeIr₂Si₂ in the mixture lies 2 meV per atom below a measured form, which is in space group I4/mmm (COD 1535978).", "The relaxed crystal is itself among the listed phases, one from Alexandria."]}, "run_times": {"relaxation_and_ground_state": ["The learned potential PET-MAD, first guess at the structure, which DFT may not use (5 atoms): 10 s on 4 vCPUs (AMD EPYC).", "r²SCAN single point, 10 runs: from 7 s (5 atoms, 400 k-points, light settings) to 66 s (20 atoms, 98 k-points, spin-polarised, light settings) on 4 vCPUs (Intel Xeon), summing to 3.9 min.", "r²SCAN single point, 2 runs (10 atoms, spin-polarised): 18 s (256 k-points, light settings) and 53 s (576 k-points) on 16 vCPUs (Intel Xeon).", "r²SCAN relaxation (5 atoms, 512 k-points, spin-polarised, 6 steps): 51 s on 4 vCPUs (Intel Xeon).", "r²SCAN single point (10 atoms, 216 k-points, spin-polarised, light settings): 1.9 min on 4 vCPUs (Intel Xeon).", "r²SCAN single point with band energies (5 atoms, 1,152 k-points, bands at 284 k-points, spin-polarised): 28 s on 16 vCPUs (Intel Xeon).", "r²SCAN single point with density of states (5 atoms, 243 k-points, 1,944-point k-mesh for the density of states, spin-polarised): 39 s on 4 vCPUs (Intel Xeon).", "r²SCAN+SOC single point with density of states (5 atoms, 243 k-points, 1,944-point k-mesh for the density of states): 20 s on 16 vCPUs (Intel Xeon).", "Together these used 62 vCPU-minutes."]}}